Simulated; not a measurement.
{"formula": "YAu2Al3", "space_group": "P6/mmm", "property": "orbital make-up of the electronic states", "method": {"name": "r²SCAN, with Löwdin's projections of the states", "program": "our DFT code", "known_error": "In our tests on 61 crystals, our DFT code and VASP agreed within 0.05 eV on a centre and 1 point on a share nine times in ten, but another choice of orbitals often changes a share by 10 to 60% of itself, and typically moves a centre by 0.1 eV, or by 0.3 for an early metal's d and 0.7 for a metal's p."}, "notes": ["Our DFT code projects the states on free atoms' orbitals, made orthogonal by Löwdin's method, and our own script averages over energy, so counts and shares are approximate.", "A shell's centre is the mean energy of the middle 80% of its filled states, over all its element's atoms, and its marks are the means around their 10% and 90% points. Its count includes its share of the bonds, so a formally empty shell has one too.", "Energies are from the Fermi level, and states are counted down to −12 eV, or −17 for Y 4d and Al 3p. A shell may have gaps between its marks, so its centre is a mean and needn't be a level. Weight in a distant band can pull a mark far out, and the centre too.", "Densities of states are of both spins, and are converged to about 5%, except beside narrow peaks and in dips. Those at the Fermi level are averaged over about 0.1 eV, so beside a steep edge they take in its tail.", "The rest of the states lies in shells that aren't named, such as most elements' outer s, or in no orbital, as between the atoms. Most metals' empty p shells aren't projected on, so their neighbours' counts and shares take in part of that weight.", "The d shell of Y is wide enough to take in part of the neighbours' states, so its weight in the filled states and at the Fermi level can be too high.", "These states are calculated without spin–orbit coupling, which would split Au 5d."], "values": {"filled_shells": {"Y 4d": {"electrons_per_atom": 2.1, "centre_eV": -2.75, "lower_mark_eV": -7.3, "upper_mark_eV": -0.5}, "Au 5d": {"electrons_per_atom": 9.6, "centre_eV": -6.17, "lower_mark_eV": -7.3, "upper_mark_eV": -4.4}, "Al 3p": {"electrons_per_atom": 2.5, "centre_eV": -4.14, "lower_mark_eV": -8.6, "upper_mark_eV": -1.0}}, "states_at_the_fermi_level_per_eV_per_atom": 0.25, "mean_states_per_eV_per_atom_in_ranges_from_the_fermi_level": {"−1.5 to 0 eV": 0.31, "−0.3 to 0 eV": 0.23, "0 to 0.3 eV": 0.27, "0 to 1.5 eV": 0.39}, "shares_at_the_fermi_level_percent": {"Al 3p": 35, "Y 4d": 32, "Au 5d": 7, "the rest": 26}, "states_at_the_fermi_level_per_eV_per_atom_of_its_element": {"Y 4d": 0.48, "Au 5d": 0.055, "Al 3p": 0.18}}, "structure": {"cell": {"a": 5.494, "c": 4.263}, "sites": [["Y", "1a", 0, 0, 0], ["Au", "2c", "1/3", "2/3", 0], ["Al", "3g", 0.5, 0, 0.5]], "relaxed_in": "r²SCAN", "starting_structure": "a calculated one from the Alexandria database"}, "ground_state": {"method": "r²SCAN", "program": "our DFT code", "energy_above_hull_meV_per_atom": 66, "magnetic_order": "none"}, "notes_on_the_results": {"notes": ["Within 1.5 eV of the Fermi level the density of states, per eV and atom and averaged over about 0.1 eV, is highest (0.54) at +1.25 eV. Within 1.5 eV of the Fermi level it is lowest (0.23) at −0.25 eV.", "The remaining notes are on the crystal's structure and ground state.", "Another structure of this formula, one from Alexandria in space group C2/m, lies 43 meV per atom below the crystal."]}, "run_times": {"this_property": ["Our DFT code, r²SCAN single point with density of states (6 atoms, 8×8×8 k-mesh, 3,136-point k-mesh for the density of states): 35 s on 4 vCPUs (Intel Xeon)."]}}